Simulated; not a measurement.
{"material": "amorphous Si₆₈Sr₂₇Al₅ oxynitride with 61% N", "family": "silicate glasses and oxynitrides", "design": {"base": "Si", "second": "Sr", "second_percent": 27, "third": "Al", "third_percent": 5, "fourth": null, "fourth_percent": 0, "nitrogen": 61}, "nominal_atomic_percent": {"Al": 2.17, "N": 34.55, "O": 22.09, "Si": 29.48, "Sr": 11.71}, "method": "One cell of this glass, which learned potentials quenched from the melt and DFT then relaxed. One cell's values scatter about the glass's. Springs kept the hot anions from pairing. So fast a quench leaves more disorder than a real glass has, and the composition may really crystallise or unmix. VASP then calculated the cells in r²SCAN+rVV10 at one k-point, without spin. A cell counts as relaxed if no force is over 0.15 eV/Å. A learned potential proposes how the ions follow a strain or a field, and directions in which it slides are pinned. That can leave one cell's modulus a fifth too high. The moduli are Voigt's averages, an upper bound. Neighbours are counted within 1.32 times the cation's usual distance to its three nearest anions, and their means are over the cations. The mean bond length averages each kind of bond's median. The formation energy is from the elements' crystals and molecules, whose runs had their own cutoff and k-meshes, with no correction. The electrons' responses are plain r²SCAN's. The spectrum is of independent electrons on a finer mesh, with the empty bands raised by HSE06's shift. Tauc's line is fitted where α is 30,000 to 200,000 per cm, and no gap is given where it ends well below the cells' lowest transitions. The index is at 633 nm, from ε∞ in a finite field, with that spectrum's dispersion.", "check_against_measurements": {"summary": "Against measurements on dense films and bulk glasses of oxides and oxynitrides, this method's mean error, and its root-mean-square error in a change, were: density 1% low and 5% (45 cases); Young's modulus 18% low and 21% (29 cases); index 1% high and 3% (34 cases); dielectric constant κ 3% low and 37% (76 cases); Tauc gap 13% low and 23% (31 cases, and 1 with no value). Over amorphous materials of all sorts, they were 1% high and 2% for 50 bond lengths, and 1% high and 13% for 53 coordination numbers. No formation energy or thermal conductivity was compared.", "properties": {"density": {"bar": "met", "least_change_taken_as_resolved": "12%"}, "Young's modulus": {"bar": "missed, with an error in a change of 21% (23% among films), against a bar of 11% and 64% for predicting no change", "least_change_taken_as_resolved": "26%"}, "refractive index": {"bar": "missed, with an error in a change of 4.1% among films, against a bar of 3.5% and 19% for predicting no change", "least_change_taken_as_resolved": "7%"}, "dielectric constant κ": {"bar": "missed, with an error in a change of 37% (45% among films), against a bar of 15% and 90% for predicting no change", "least_change_taken_as_resolved": "45%"}, "Tauc gap": {"bar": "missed, with an error in a change of 23%, against a bar of 9% and 39% for predicting no change", "least_change_taken_as_resolved": "26%"}, "mean bond length": {"bar": "missed, with an error in a change of 2.7% among films, against a bar of 2% and 22% for predicting no change", "least_change_taken_as_resolved": "4%"}, "mean coordination number": {"bar": "missed, with an error in a change of 13% (15% among films), against a bar of 10% and 69% for predicting no change", "least_change_taken_as_resolved": "17%"}}}, "atoms_in_the_cell": {"Al": 3, "N": 35, "O": 23, "Si": 30, "Sr": 11}, "density_g_per_cm3": 3.394, "youngs_modulus_gpa": 118.468, "mean_coordination": 4.591, "mean_bond_length_angstrom": 2.058, "formation_energy_ev_per_atom": -1.939, "bulk_modulus_gpa": 97.434, "shear_modulus_gpa": 45.658, "failures": [], "structure_from_the_learned_potential": {"cubic_cell_side_angstrom": 11.041, "positions_angstrom": {"Al": [[1.611, 5.604, 6.21], [9.987, 4.622, 7.643], [10.138, 1.427, 7.293]], "N": [[1.153, 10.479, 9.615], [4.348, 2.498, 4.728], [8.189, 8.264, 0.442], [3.189, 3.183, 7.475], [1.831, 2.752, 5.453], [2.921, 8.498, 8.921], [1.136, 6.378, 9.89], [10.572, 7.045, 0.625], [6.084, 7.651, 4.546], [4.232, 9.618, 3.519], [3.432, 5.177, 5.593], [3.737, 10.206, 0.019], [5.202, 1.326, 7.801], [1.59, 1.595, 3.212], [3.131, 1.552, 9.722], [0.645, 1.923, 8.412], [6.405, 5.609, 10.487], [10.197, 9.851, 1.762], [7.051, 2.829, 3.23], [11.025, 0.981, 5.655], [1.018, 9.599, 7.064], [1.461, 3.725, 1.192], [8.986, 1.458, 1.706], [3.991, 6.05, 9.098], [5.525, 10.093, 5.922], [8.805, 10.813, 10.491], [1.794, 6.952, 7.341], [10.189, 8.446, 9.276], [0.655, 4.426, 7.224], [9.771, 10.663, 7.809], [9.419, 5.536, 9.298], [8.995, 2.926, 7.387], [10.066, 2.91, 3.835], [2.708, 0.057, 5.279], [1.194, 6.074, 4.496]], "O": [[8.081, 8.946, 6.16], [6.686, 1.353, 5.394], [4.089, 4.705, 0.502], [7.641, 9.035, 8.823], [2.101, 6.261, 1.459], [3.386, 8.65, 6.056], [5.018, 3.439, 9.493], [6.572, 3.918, 5.702], [8.933, 5.29, 6.31], [8.801, 4.216, 1.805], [7.371, 9.956, 3.823], [3.235, 4.601, 2.985], [3.363, 1.58, 1.346], [7.408, 0.129, 7.356], [9.365, 7.447, 2.925], [5.472, 7.926, 1.831], [7.09, 4.805, 8.008], [3.62, 7.049, 3.542], [1.834, 8.556, 0.4], [0.939, 1.367, 0.284], [5.592, 1.106, 0.128], [7.964, 3.484, 10.212], [0.433, 9.664, 4.469]], "Si": [[4.163, 2.332, 8.568], [9.455, 0.073, 0.933], [4.842, 4.995, 10.042], [7.878, 4.062, 6.716], [1.482, 2.994, 7.335], [2.328, 8.534, 7.274], [9.581, 8.256, 1.5], [0.019, 9.77, 8.496], [2.81, 5.78, 4.077], [1.474, 1.11, 9.687], [4.006, 0.809, 11.028], [2.75, 4.75, 1.438], [2.467, 9.51, 10.218], [2.484, 6.738, 8.881], [8.728, 2.848, 2.74], [2.845, 1.578, 4.495], [8.716, 9.147, 10.127], [5.998, 0.525, 6.631], [0.384, 2.229, 4.467], [7.71, 4.952, 9.57], [1.012, 10.611, 5.656], [6.742, 9.13, 5.041], [6.176, 2.667, 4.627], [10.435, 6.817, 9.871], [3.444, 3.531, 5.803], [8.298, 9.862, 7.531], [4.879, 8.04, 3.352], [1.818, 2.133, 1.532], [3.991, 9.904, 5.156], [1.213, 7.066, 0.398]], "Sr": [[5.391, 6.3, 6.597], [6.14, 10.412, 1.879], [9.375, 0.007, 3.949], [10.246, 3.323, 10.884], [7.312, 6.376, 2.112], [7.256, 1.436, 9.345], [10.823, 5.214, 2.72], [1.886, 9.941, 2.475], [10.302, 7.611, 5.227], [5.453, 8.054, 10.415], [6.221, 3.27, 0.968]]}}, "structure_relaxed_by_dft": {"cubic_cell_side_angstrom": 11.034, "positions_angstrom": {"Al": [[1.606, 5.612, 6.182], [9.974, 4.611, 7.624], [10.124, 1.424, 7.286]], "N": [[1.154, 10.481, 9.618], [4.328, 2.493, 4.705], [8.203, 8.25, 0.432], [3.186, 3.177, 7.46], [1.816, 2.756, 5.449], [2.91, 8.486, 8.922], [1.133, 6.348, 9.881], [10.573, 7.028, 0.628], [6.075, 7.635, 4.53], [4.252, 9.647, 3.527], [3.426, 5.187, 5.574], [3.732, 10.208, 0.026], [5.198, 1.305, 7.816], [1.575, 1.578, 3.217], [3.119, 1.576, 9.729], [0.638, 1.936, 8.41], [6.405, 5.613, 10.47], [10.203, 9.834, 1.765], [7.042, 2.79, 3.223], [11.016, 0.975, 5.655], [1.026, 9.596, 7.071], [1.466, 3.718, 1.223], [9.003, 1.456, 1.71], [3.994, 6.043, 9.084], [5.522, 10.049, 5.953], [8.822, 10.81, 10.487], [1.796, 6.942, 7.329], [10.19, 8.44, 9.271], [0.648, 4.43, 7.189], [9.766, 10.662, 7.819], [9.407, 5.542, 9.274], [8.978, 2.92, 7.368], [10.056, 2.916, 3.842], [2.705, 0.05, 5.292], [1.201, 6.104, 4.468]], "O": [[8.07, 8.93, 6.164], [6.644, 1.319, 5.38], [4.092, 4.68, 0.488], [7.64, 9.031, 8.824], [2.118, 6.252, 1.45], [3.376, 8.635, 6.048], [5.033, 3.436, 9.472], [6.551, 3.887, 5.697], [8.922, 5.279, 6.28], [8.777, 4.206, 1.813], [7.367, 9.935, 3.823], [3.291, 4.634, 2.978], [3.361, 1.568, 1.365], [7.415, 0.134, 7.342], [9.364, 7.437, 2.927], [5.472, 7.948, 1.81], [7.079, 4.809, 7.989], [3.592, 7.106, 3.52], [1.837, 8.533, 0.387], [0.927, 1.372, 0.292], [5.589, 1.123, 0.121], [7.969, 3.492, 10.202], [0.418, 9.649, 4.475]], "Si": [[4.157, 2.332, 8.561], [9.466, 0.068, 0.942], [4.847, 4.991, 10.029], [7.862, 4.054, 6.699], [1.476, 3.001, 7.325], [2.325, 8.525, 7.274], [9.584, 8.241, 1.498], [0.022, 9.77, 8.498], [2.821, 5.812, 4.059], [1.463, 1.12, 9.69], [3.999, 0.821, 11.026], [2.763, 4.74, 1.441], [2.466, 9.511, 10.213], [2.479, 6.723, 8.871], [8.721, 2.831, 2.747], [2.832, 1.566, 4.493], [8.729, 9.145, 10.125], [5.987, 0.502, 6.639], [0.377, 2.219, 4.473], [7.706, 4.96, 9.553], [1.008, 10.596, 5.66], [6.736, 9.108, 5.044], [6.151, 2.64, 4.612], [10.433, 6.808, 9.864], [3.439, 3.54, 5.785], [8.3, 9.857, 7.529], [4.882, 8.063, 3.336], [1.81, 2.117, 1.549], [3.99, 9.897, 5.168], [1.217, 7.041, 0.39]], "Sr": [[5.353, 6.34, 6.636], [6.134, 10.447, 1.885], [9.365, 11.033, 3.955], [10.241, 3.334, 10.887], [7.295, 6.389, 2.133], [7.259, 1.443, 9.341], [10.81, 5.213, 2.724], [1.888, 9.851, 2.493], [10.261, 7.598, 5.233], [5.479, 8.069, 10.372], [6.247, 3.273, 0.963]]}}, "run_times": ["melt and quench on the learned potential PET-MAD-S 1.6 (with VASP's single points, to correct its pressure), 6 runs (97 to 102 atoms): 4,853 to 10,053 s each on 4 vCPUs (AMD EPYC, Intel Xeon).", "r²SCAN+rVV10 relaxation in VASP, 6 runs (97 to 102 atoms): 340 to 6,480 s each on 16 vCPUs (AMD EPYC).", "r²SCAN response to a field in VASP, 4 runs (97 to 99 atoms): 734 to 1,441 s each on 16 vCPUs (AMD EPYC, Intel Xeon).", "r²SCAN+rVV10 force constants in VASP, 4 runs (97 to 99 atoms): 425 to 797 s each on 16 vCPUs (AMD EPYC, Intel Xeon).", "r²SCAN+rVV10 elastic constants in VASP, 6 runs (97 to 102 atoms): 717 to 1,684 s each on 16 vCPUs (AMD EPYC, Intel Xeon).", "HSE06 levels in VASP, 4 runs (97 to 99 atoms): 137 to 174 s each on 16 vCPUs (AMD EPYC, Intel Xeon).", "r²SCAN optical spectrum in VASP, 4 runs (97 to 99 atoms): 447 to 709 s each on 16 vCPUs (AMD EPYC, Intel Xeon)."]}